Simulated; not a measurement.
{"formula": "MgPd5Se", "space_group": "P4/mmm", "property": "relaxed structure and formation energy", "method": {"name": "r²SCAN", "program": "dft", "known_error": "On alloys and other crystals with few anions or none in our tests, it missed measured formation enthalpies by 0.05 eV per atom and volumes by 1.5% on average. Its competing phases and elements may have used one too. Put on one zero, their energies agreed within 0.13 meV per atom in nine of ten, but about one magnetic run in fifty ended in another state."}, "notes": ["A learned potential took the relaxation's first steps, and DFT finished it. No distortion of lower symmetry was looked for, except any that an order of spins or orbitals brings, so the crystal may be unstable against one.", "The hull is built from a list of measured and predicted phases of these elements, in the same method. Most of those were relaxed by a learned potential and then loosely by DFT, which in a few left the potential's cell as it was.", "In our tests the cohesive energies of 22 transition metals missed by 0.4 eV per atom on average, and a compound carries its elements' errors in proportion.", "The states at the Fermi level are averaged over about 0.1 eV.", "A label such as Pd1 counts that element's sites, in the structure's order.", "Our list of phases has no other structure of this formula, so none was compared."], "values": {"formation_energy_eV_per_atom": -0.435, "energy_above_hull_meV_per_atom": 0, "cohesive_energy_eV_per_atom": 3.97, "band_gap_eV": 0.0, "states_at_fermi_level_per_eV_per_atom": 0.35, "unenhanced_sommerfeld_coefficient_mJ_per_K2_per_mol_of_atoms": 0.81, "density_g_per_cm3": 9.44, "volume_Å3_per_atom": 15.97, "magnetic_order": "none", "dimensions_of_bonding": 3, "is_polar": false, "nearest_neighbours_Å": {"Pd–Se": 2.54, "Mg–Pd": 2.79, "Pd–Pd": 2.79}, "neighbours": {"Mg": "12 Pd (8 at 2.79 and 4 at 2.82 Å) [cuboctahedron]", "Pd1": "8 Pd at 2.79 Å and 4 Mg at 2.82 Å [cuboctahedron]", "Pd2": "2 Se at 2.54 Å, 2 Mg at 2.79 Å and 7 Pd (2 at 2.79, 4 at 2.82 and 1 at 3.13 Å)", "Se": "8 Pd at 2.54 Å [SePd₈ cube]"}, "shortest_distances_of_other_pairs_Å": {"Mg–Mg": 3.99}, "lowest_mixture_of_other_formulas": [{"formula": "MgPd7", "space_group": "Fm-3m", "share_of_atoms": 0.519, "formation_energy_eV_per_atom": -0.263, "structure_is_by_analogy": true}, {"formula": "Pd4Se", "space_group": "P-42_1c", "share_of_atoms": 0.325, "formation_energy_eV_per_atom": -0.174, "structure_is_from": "the Materials Project"}, {"formula": "MgSe", "space_group": "P6_3mc", "share_of_atoms": 0.156, "formation_energy_eV_per_atom": -1.473, "structure_is_from": "the Materials Project"}], "energy_above_that_mixture_meV_per_atom": -13}, "structure": {"cell": {"a": 3.991, "c": 7.02}, "sites": [["Mg", "1a", 0, 0, 0], ["Pd", "1c", 0.5, 0.5, 0], ["Pd", "4i", 0, 0.5, 0.2772], ["Se", "1d", 0.5, 0.5, 0.5]], "relaxed_in": "r²SCAN", "before_relaxation": {"source": "a calculated one, made by putting other elements into a structure from the Materials Project or the Crystallography Open Database and relaxing it with the learned potential PET-OMat", "space_group": "P4/mmm", "cell": {"a": 4.028, "c": 7.088}, "sites": [["Mg", "1a", 0, 0, 0], ["Pd", "1c", 0.5, 0.5, 0], ["Pd", "4i", 0, 0.5, 0.2791], ["Se", "1d", 0.5, 0.5, 0.5]]}}, "notes_on_the_results": {"notes": ["The formation energy is relative to hcp Mg, fcc Pd (ferromagnetic in r²SCAN, unlike the real metal; the moments lower it by about 10 meV per atom) and trigonal Se.", "The MgSe in the mixture lies 11 meV per atom below a measured form, which is in space group Fm-3m (COD 9008673).", "The relaxed crystal is itself among the listed phases, one built by analogy with a form of Pd₅ZnSe.", "No lower state came from starting with parallel spins."]}, "run_times": {"relaxation_and_ground_state": ["r²SCAN single point, 5 runs (7 atoms): from 9 s (294 k-points, light settings) to 15 s (810 k-points) on 4 vCPUs (AMD EPYC), summing to 58 s.", "r²SCAN relaxation (7 atoms, 384 k-points, 4 steps): 15 s on 4 vCPUs (AMD EPYC).", "r²SCAN single point with band energies (7 atoms, 384 k-points, bands at 205 k-points): 18 s on 4 vCPUs (AMD EPYC).", "Together these used 6.1 vCPU-minutes."]}}